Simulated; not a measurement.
{"formula": "Rh9Ir2Cu", "space_group": "P4/mmm", "property": "Mössbauer parameters", "of": {"nucleus": "193Ir"}, "method": {"name": "r²SCAN", "program": "dft", "known_error": "These runs use's own PAW data, which differ from the ground state's."}, "notes": ["Spin–orbit coupling is left out, which can move the gradients at and beside Ir. In our tests it moved some heavy elements' by next to nothing, and Bi's in Bi₂Se₃ by over half."], "caution": "Some of these results are doubtful; see the notes after them.", "values": {"sites": {"Ir": {"isomer_shift_mm_per_s": 0.74, "quadrupole_splitting_mm_per_s": -0.12}}}, "structure": {"cell": {"a": 3.798, "c": 11.366}, "sites": [["Rh", "1a", 0, 0, 0], ["Rh", "2e", 0, 0.5, 0.5], ["Rh", "2g", 0, 0, 0.3344], ["Rh", "4i", 0, 0.5, 0.1657], ["Ir", "2h", 0.5, 0.5, 0.3288], ["Cu", "1c", 0.5, 0.5, 0]], "relaxed_in": "r²SCAN", "starting_structure": "a calculated one from the Alexandria database"}, "ground_state": {"method": "r²SCAN", "program": "dft", "energy_above_hull_meV_per_atom": 27, "magnetic_order": "none"}, "notes_on_the_results": {"notes": ["The parameters are for atoms at rest. Velocities are for the γ ray of 73 keV. The splitting has the sign of eQVzz, for the ground level's tabulated quadrupole moment Q of +751 mb (Stone, IAEA, INDC(NDS)-0833, 2021).", "At Ir, a coarser mesh of k-points changes the quadrupole splitting by 0.06 mm/s.", "So its gradient, in 10²¹ V/m², isn't given as a value: Vzz = −0.81 along c and η = 0.", "By Löwdin's projections in the DFT code, Ir's d orbitals hold 7.81 electrons, and dxy + dx²−y² − (dxz + dyz)/2 − dz² is +0.01, with z along the axis of Vzz. These counts move charge from anions to cations, so they compare only between sites with like neighbours, and to about 0.03 electron. A positive imbalance makes Vzz more positive, but uneven p orbitals, which aren't counted, often outweigh it.", "The isomer shift is against Ir metal, from the density at the nucleus by a straight line that is fitted to the measured shifts of 7 sites. So few sites make the known error itself unsure, and five of them are complex ions, which we calculated in salts of our own choice."]}, "run_times": {"this_property": ["r²SCAN single point with electric field gradients (12 atoms, 1,152 k-points): 40 s on 4 vCPUs (Intel Xeon).", "r²SCAN single point with electric field gradients on a coarser k-mesh as a check (12 atoms, 486 k-points): 43 s on 4 vCPUs (Intel Xeon).", "r²SCAN single point (12 atoms, 486 k-points): 66 s on 4 vCPUs (Intel Xeon).", "Together these used 9.9 vCPU-minutes."]}}